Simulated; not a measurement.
{"material": "amorphous SiO₂/largely crystalline HfO₂ with an oxide layer of 50% Ge and 50% In", "family": "dipole layers between amorphous silica and largely crystalline hafnia", "design": {"dopant": "In", "codopant": "Ge", "share": 50}, "added_cations_1e14_per_cm2": {"Ge": 3.63, "In": 3.63}, "method": "Learned potentials made this structure. NEP89 quenched the two films, and PET-MAD relaxed them, and then, with every mass set to 25 u, melted the middle of the stack at 5000 K, held it at 3200 K for 4.5 ps, cooled it to 1400 K in 9 ps and then to 100 K, and relaxed it. r²SCAN at 500 eV (PAW, Γ point, dipole correction) then relaxed it for up to 12 steps, towards 0.12 eV/Å. Atoms tagged 0 stayed where the potentials put them, and those tagged 2 moved as one body. The undoped stacks' and crystalline oxides' values were calculated beforehand in the DFT code, with the same PAW files. A threshold shift is the vacuum step of a blank, which is the same stack with a layer of HfO₂, less this stack's.", "check_against_measurements": "This method missed its check: for six elements, differences between mean shifts were 0.32 V off, where 0.25 was allowed and predicting no change gives 0.44. That supports a large change's direction, and not its size. The other quantities are unchecked. No measured shift was compared for Ge. No measured shift was compared for In.", "limits": "There is no silicon channel, gate metal or fixed charge, and the layer was put at the interface by hand. The potentials have no explicit long-range electrostatics. PET-MAD's energies favour large dipoles more than r²SCAN's do, so it probably exaggerates differences between layers. The slab's free faces can set its gap. The melt's height is fixed by an assumed volume for each oxide, which the added thickness mostly repeats.", "note": "This is one small glass. Its step scatters from glass to glass by 0.6 to 1.2 V, depending on the layer, so only the mean of many is a prediction. A state's shares are as the DFT code divides it among the atoms, and another division would give other shares.", "zero_of_the_shifts": "The blank only adds HfO₂ to HfO₂, which should shift nothing, yet its vacuum step lies 0.26 ± 0.05 V from that of the stack with no layer, for an unknown cause. So the zero of these shifts is unsure by about that much, and those from the blank were mostly more negative than the measured ones. This layer's mean shift is negative from the blank and positive from the stack with no layer, so the calculation doesn't show which way it moves a threshold.", "threshold_shift_of_all_cells_V": {"mean": -0.031, "standard_error": 0.067, "cells": 126, "mean_from_the_stack_with_no_layer": 0.234}, "r2SCAN": {"vacuum_step_hafnia_less_silica_eV": -1.834, "slab_gap_eV": 3.669, "highest_filled_state_shares": {"Si": 0.0, "O": 0.95, "Hf": 0.04, "Ge": 0.0, "In": 0.0}, "lowest_empty_state_shares": {"Si": 0.03, "O": 0.58, "Hf": 0.09, "Ge": 0.07, "In": 0.23}, "threshold_shift_V": -0.471, "largest_force_left_eV_per_angstrom": 0.104, "dopants": {"Ge": {"effective_coordination_number": 4.13, "oxygen_bond_angstrom": 1.779, "share_of_its_oxygens_on_Si": 0.24, "share_of_its_oxygens_on_Hf": 0.65}, "In": {"effective_coordination_number": 4.95, "oxygen_bond_angstrom": 2.13, "share_of_its_oxygens_on_Si": 0.5, "share_of_its_oxygens_on_Hf": 0.38}}, "Si_O_Si_bridges": 42, "oxygens_on_one_Si": 12, "O_O_bonds": 0}, "structure_from_the_learned_potentials": {"cell_angstrom": [10.5, 10.5, 29.0], "elements": "Si O Si Si Si O O Si O O Si O O O O O Si O Si O O O O Si O Si Si O O O O Si O O O Si Si Si O O O Si Si Si Si O Si O O O O O O Si O O Si O O O O O O O O O Si O O Si O O Hf Hf O O O O Hf O Hf O O O O O O O Hf O O O O Hf Hf O O O Hf Hf O O Hf Hf O O O Hf O O O O O O O Hf Hf O Hf O O O O O O O O Hf O Hf O Hf Hf O O Hf O Hf O Hf O Hf Hf O O Ge O Ge O O O Ge O O O O In In O Ge O O O In In O", "tags": "0001010000011000011101010110001101000011101101101010110000110100111010112122212111221112112122221221222122112211222122111122111212112112212211111111111111111111111111", "positions_angstrom": [[4.517, 4.554, 6.169], [3.075, 4.313, 6.863], [4.161, 9.939, 6.187], [5.993, 7.781, 14.674], [8.043, 7.101, 6.252], [4.058, 0.215, 10.222], [4.951, 3.144, 5.513], [3.866, 0.668, 8.667], [1.1, 3.578, 8.529], [8.564, 9.489, 8.618], [5.426, 1.963, 6.53], [9.272, 10.114, 11.229], [1.062, 6.152, 10.996], [9.339, 2.092, 8.258], [1.422, 2.11, 6.422], [8.844, 5.83, 5.656], [1.598, 0.598, 7.003], [4.428, 8.223, 14.756], [3.753, 9.361, 11.108], [7.709, 8.145, 10.751], [9.036, 8.365, 6.314], [6.383, 3.729, 11.197], [6.899, 2.22, 7.095], [0.274, 5.676, 14.418], [2.257, 0.732, 8.481], [5.638, 5.156, 11.021], [8.957, 8.978, 10.101], [7.51, 6.721, 7.75], [4.508, 1.939, 7.884], [8.569, 0.456, 6.361], [2.417, 8.502, 10.681], [0.977, 7.777, 10.993], [5.689, 4.797, 7.276], [5.162, 0.27, 14.604], [2.621, 10.382, 5.967], [6.006, 6.187, 8.049], [9.541, 4.578, 6.371], [8.461, 1.982, 6.876], [5.081, 8.421, 10.981], [5.765, 5.871, 9.584], [10.332, 8.126, 9.88], [9.264, 9.726, 7.151], [3.267, 3.858, 12.243], [3.982, 9.787, 14.235], [1.624, 3.633, 6.976], [3.607, 9.762, 12.664], [10.042, 9.786, 12.643], [5.227, 0.574, 5.715], [6.326, 6.258, 11.988], [0.638, 4.596, 6.112], [1.802, 3.675, 11.602], [5.017, 7.252, 7.328], [0.351, 8.373, 12.383], [6.419, 7.834, 11.663], [9.304, 4.631, 8.005], [4.519, 5.859, 5.178], [5.155, 7.275, 5.701], [0.322, 10.137, 7.195], [10.458, 4.94, 13.004], [9.821, 2.138, 15.453], [6.736, 7.377, 5.317], [0.88, 4.58, 15.597], [4.384, 8.617, 5.28], [4.37, 9.854, 7.826], [6.984, 8.597, 15.701], [9.974, 3.917, 10.472], [0.538, 4.68, 11.479], [8.979, 3.137, 5.854], [6.521, 8.41, 13.221], [10.008, 3.449, 8.89], [4.13, 2.48, 12.199], [1.418, 6.8, 14.364], [3.752, 2.961, 22.301], [2.002, 6.649, 19.632], [8.996, 1.55, 21.816], [3.754, 1.589, 23.776], [2.005, 4.079, 21.999], [5.431, 2.853, 18.249], [0.254, 2.964, 22.297], [10.391, 0.258, 19.349], [5.424, 1.401, 19.651], [0.343, 9.435, 16.104], [5.501, 1.55, 21.815], [3.75, 6.848, 23.747], [3.742, 2.762, 20.178], [10.31, 5.761, 19.662], [8.45, 5.626, 18.104], [2.007, 9.335, 21.987], [5.512, 6.673, 19.597], [2.245, 2.571, 18.111], [7.253, 4.409, 23.82], [7.345, 3.643, 16.371], [3.749, 4.406, 23.822], [0.256, 8.219, 22.268], [5.501, 5.557, 23.385], [9.001, 4.076, 22.005], [2.016, 10.333, 18.204], [3.759, 9.645, 23.806], [9.006, 0.294, 23.393], [0.331, 9.126, 18.268], [5.501, 4.077, 22.01], [0.255, 4.409, 23.814], [7.256, 8.215, 22.272], [3.611, 3.972, 18.47], [0.252, 6.849, 23.739], [5.498, 6.804, 21.793], [5.596, 5.327, 17.942], [10.4, 5.332, 17.533], [5.51, 9.333, 21.99], [2.005, 6.808, 21.789], [0.612, 8.175, 20.029], [5.154, 0.194, 17.946], [7.25, 1.591, 23.777], [0.257, 9.646, 23.806], [0.255, 1.59, 23.767], [5.68, 4.468, 15.603], [3.757, 8.216, 22.269], [7.25, 6.849, 23.748], [7.108, 4.044, 18.55], [3.759, 7.983, 20.147], [3.727, 0.255, 20.066], [7.128, 5.31, 20.179], [8.997, 6.805, 21.79], [7.259, 9.646, 23.811], [7.204, 2.714, 20.173], [3.775, 5.522, 19.816], [8.832, 2.718, 18.077], [2.004, 5.557, 23.378], [7.526, 0.686, 16.248], [7.25, 2.962, 22.303], [0.238, 2.629, 20.214], [6.927, 9.634, 17.712], [9.002, 5.556, 23.38], [2.534, 7.848, 17.877], [7.459, 7.762, 20.039], [5.508, 0.294, 23.394], [2.009, 1.552, 21.814], [9.012, 1.562, 19.778], [9.005, 9.334, 21.988], [2.008, 0.295, 23.392], [7.333, 0.317, 19.318], [1.898, 1.404, 19.611], [3.771, 9.377, 18.619], [3.75, 4.246, 16.311], [3.091, 4.449, 13.763], [8.614, 6.348, 19.934], [8.95, 9.482, 13.881], [2.442, 3.717, 15.224], [6.932, 1.24, 12.473], [2.384, 2.051, 15.118], [8.82, 8.956, 17.709], [8.425, 2.19, 16.397], [1.794, 5.145, 18.269], [5.539, 8.192, 18.226], [6.117, 6.222, 14.932], [4.075, 4.997, 11.407], [7.141, 0.076, 14.14], [0.873, 0.725, 15.064], [2.652, 9.874, 15.142], [5.883, 2.588, 12.466], [0.486, 0.467, 13.091], [9.435, 6.155, 15.217], [5.907, 3.422, 14.027], [9.162, 8.191, 15.677], [2.022, 8.019, 15.831], [0.213, 7.18, 17.256]]}, "structure_after_r2SCAN": {"cell_angstrom": [10.5, 10.5, 29.0], "elements": "Si O Si Si Si O O Si O O Si O O O O O Si O Si O O O O Si O Si Si O O O O Si O O O Si Si Si O O O Si Si Si Si O Si O O O O O O Si O O Si O O O O O O O O O Si O O Si O O Hf Hf O O O O Hf O Hf O O O O O O O Hf O O O O Hf Hf O O O Hf Hf O O Hf Hf O O O Hf O O O O O O O Hf Hf O Hf O O O O O O O O Hf O Hf O Hf Hf O O Hf O Hf O Hf O Hf Hf O O Ge O Ge O O O Ge O O O O In In O Ge O O O In In O", "tags": "0001010000011000011101010110001101000011101101101010110000110100111010112122212111221112112122221221222122112211222122111122111212112112212211111111111111111111111111", "positions_angstrom": [[4.517, 4.554, 6.169], [3.075, 4.313, 6.863], [4.161, 9.939, 6.187], [6.181, 7.895, 14.584], [8.043, 7.101, 6.252], [4.083, 0.243, 10.214], [4.951, 3.144, 5.513], [3.866, 0.668, 8.667], [1.1, 3.578, 8.529], [8.564, 9.489, 8.618], [5.426, 1.963, 6.53], [9.369, 10.111, 11.151], [1.134, 6.134, 10.887], [9.339, 2.092, 8.258], [1.422, 2.11, 6.422], [8.844, 5.83, 5.656], [1.598, 0.598, 7.003], [4.613, 8.305, 14.705], [3.836, 9.358, 11.054], [7.835, 8.082, 10.722], [9.036, 8.365, 6.314], [6.449, 3.8, 11.157], [6.899, 2.22, 7.095], [0.436, 5.73, 14.293], [2.257, 0.732, 8.481], [5.674, 5.204, 11.004], [9.044, 8.952, 10.057], [7.51, 6.721, 7.75], [4.508, 1.939, 7.884], [8.569, 0.456, 6.361], [2.527, 8.471, 10.609], [1.075, 7.758, 10.89], [5.689, 4.797, 7.276], [5.361, 0.341, 14.448], [2.621, 10.382, 5.967], [6.006, 6.187, 8.049], [9.541, 4.578, 6.371], [8.461, 1.982, 6.876], [5.201, 8.481, 10.887], [5.805, 5.935, 9.587], [10.431, 8.134, 9.782], [9.264, 9.726, 7.151], [3.308, 3.852, 12.122], [4.166, 9.857, 14.15], [1.624, 3.633, 6.976], [3.703, 9.735, 12.612], [10.206, 9.806, 12.525], [5.227, 0.574, 5.715], [6.32, 6.31, 11.994], [0.638, 4.596, 6.112], [1.861, 3.639, 11.45], [5.017, 7.252, 7.328], [0.452, 8.362, 12.275], [6.507, 7.863, 11.599], [9.304, 4.631, 8.005], [4.519, 5.859, 5.178], [5.155, 7.275, 5.701], [0.322, 10.137, 7.195], [10.582, 4.945, 12.925], [9.997, 2.196, 15.167], [6.736, 7.377, 5.317], [1.031, 4.654, 15.502], [4.384, 8.617, 5.28], [4.37, 9.854, 7.826], [7.184, 8.737, 15.574], [9.979, 3.918, 10.463], [0.612, 4.669, 11.392], [8.979, 3.137, 5.854], [6.66, 8.51, 13.118], [10.008, 3.449, 8.89], [4.207, 2.497, 12.137], [1.587, 6.846, 14.208], [3.98, 3.145, 22.076], [2.219, 6.83, 19.428], [9.223, 1.734, 21.59], [3.982, 1.773, 23.55], [2.233, 4.263, 21.774], [5.664, 3.048, 18.012], [0.481, 3.148, 22.071], [10.608, 0.431, 19.126], [5.65, 1.585, 19.416], [0.534, 9.531, 15.914], [5.729, 1.734, 21.59], [3.978, 7.033, 23.521], [3.974, 2.943, 19.955], [10.516, 5.928, 19.474], [8.662, 5.836, 17.901], [2.235, 9.52, 21.762], [5.722, 6.846, 19.381], [2.452, 2.745, 17.905], [7.481, 4.593, 23.594], [7.597, 3.789, 16.166], [3.977, 4.591, 23.596], [0.484, 8.403, 22.042], [5.729, 5.741, 23.16], [9.229, 4.26, 21.779], [2.225, 10.51, 17.996], [3.986, 9.829, 23.58], [9.233, 0.478, 23.168], [0.552, 9.287, 18.061], [5.728, 4.261, 21.784], [0.483, 4.593, 23.589], [7.483, 8.4, 22.046], [3.81, 4.151, 18.279], [0.48, 7.033, 23.514], [5.726, 6.988, 21.568], [5.838, 5.502, 17.722], [10.604, 5.456, 17.376], [5.738, 9.518, 21.765], [2.233, 6.993, 21.564], [0.818, 8.345, 19.822], [5.398, 0.369, 17.747], [7.478, 1.775, 23.551], [0.485, 9.83, 23.58], [0.482, 1.774, 23.541], [5.874, 4.61, 15.53], [3.985, 8.4, 22.044], [7.478, 7.033, 23.522], [7.36, 4.224, 18.344], [3.98, 8.175, 19.927], [3.955, 0.44, 19.838], [7.355, 5.498, 19.973], [9.225, 6.989, 21.564], [7.487, 9.83, 23.585], [7.445, 2.907, 19.944], [4.007, 5.711, 19.598], [9.118, 2.914, 17.853], [2.232, 5.741, 23.152], [7.744, 0.84, 16.117], [7.478, 3.147, 22.077], [0.464, 2.811, 19.995], [7.164, 9.776, 17.574], [9.23, 5.741, 23.155], [2.734, 8.009, 17.695], [7.677, 7.971, 19.812], [5.736, 0.479, 23.169], [2.236, 1.736, 21.588], [9.246, 1.74, 19.561], [9.233, 9.518, 21.763], [2.236, 0.479, 23.166], [7.556, 0.503, 19.144], [2.106, 1.571, 19.391], [3.982, 9.568, 18.389], [3.904, 4.433, 16.139], [3.066, 4.502, 13.597], [8.83, 6.552, 19.718], [9.135, 9.553, 13.78], [2.592, 3.795, 15.117], [7.096, 1.396, 12.424], [2.584, 2.126, 15.052], [9.045, 9.095, 17.545], [8.664, 2.341, 16.189], [2.001, 5.299, 18.116], [5.742, 8.356, 18.02], [6.332, 6.345, 14.845], [4.106, 5.007, 11.311], [7.354, 0.17, 14.025], [1.084, 0.797, 14.869], [2.871, 9.981, 15.093], [5.954, 2.667, 12.43], [0.705, 0.465, 12.906], [9.609, 6.236, 15.089], [5.925, 3.559, 13.95], [9.356, 8.263, 15.545], [2.204, 8.085, 15.652], [0.436, 7.304, 17.074]]}, "run_times": ["melt and quench of 2 cells with the learned potential PET-MAD, 64 runs (166 atoms): 2,093 to 8,731 s each on 4 vCPUs (AMD EPYC, Intel Xeon).", "r²SCAN relaxation, 128 runs (166 atoms): 123 to 1,197 s each on 16 vCPUs (AMD EPYC, Intel Xeon).", "HSE06 single point, 4 runs (166 atoms): 577 to 977 s each on 16 vCPUs (AMD EPYC, Intel Xeon)."]}